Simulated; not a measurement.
{"formula": "PdGeAs4", "space_group": "P2_1/c", "property": "plasma frequency and Fermi velocity", "method": {"name": "r²SCAN", "program": "The DFT code and BoltzTraP2 26.3.1", "known_error": "In our tests on 28 metals, its plasma frequencies missed the measured ones by 13% in the median and were mostly too high, most of all in the magnets Fe and FeSn, at 1.7 and 2.6 times the measured."}, "notes": ["BoltzTraP2 interpolated the bands from 666 irreducible k-points. The sums over the Fermi surface are at 300 K, without spin–orbit coupling. The plasma frequency is Drude's, unscreened. All electrons are taken to have one mean free path λ, which isn't calculated. Correlations that make electrons heavier are left out."], "values": {"plasma_frequency_eV": 2.77, "rms_fermi_velocity_1e5_m_per_s": 5.49, "resistivity_times_mean_free_path_1e-16_ohm_m2": 39.9, "lowest_plasma_frequency_eV": 2.22, "highest_plasma_frequency_eV": 3.38, "resistivity_times_mean_free_path_along_best_axis_1e-16_ohm_m2": 28.6, "resistivity_times_mean_free_path_along_worst_axis_1e-16_ohm_m2": 59.1}, "structure": {"cell": {"a": 6.147, "b": 6.146, "c": 6.156, "beta": 90.51}, "sites": [["Pd", "2a", 0, 0, 0], ["Ge", "2d", 0.5, 0, 0.5], ["As", "4e", 0.1039, 0.1189, 0.3826], ["As", "4e", 0.3782, 0.6077, 0.3919]], "relaxed_in": "r²SCAN", "starting_structure": "a calculated one from the Alexandria database"}, "ground_state": {"method": "r²SCAN", "program": "dft", "energy_above_hull_meV_per_atom": 81, "magnetic_order": "none"}, "notes_on_the_results": {"notes": ["The plasma frequency is 3.38 eV at 14° from the normal to the ab plane, 2.57 along b and 2.22 at 14° from a, with a root mean square of 2.77. On their own k-mesh, these sums have 0.19 states per eV and atom at the Fermi level.", "The resistivity times λ is 28.6 × 10⁻¹⁶ Ω m² at 14° from the normal to the ab plane, 42.7 along b and 59.1 at 14° from a, with a harmonic mean of 39.9."]}, "run_times": {"this_property": ["r²SCAN single point with band energies, 5 runs (12 atoms, 200 k-points): from 8 s (bands at 102 k-points) to 24 s (bands at 666 k-points) on 16 vCPUs, summing to 80 s.", "BoltzTraP2, band interpolation and Boltzmann transport, 3 runs (12 atoms, 4 bands): from 3 s (102 irreducible k-points) to 5 s (666 irreducible k-points) on 4 vCPUs (Intel Xeon), summing to 12 s.", "Together these used 22 vCPU-minutes."]}}